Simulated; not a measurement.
{"formula": "CsK2SbF6", "space_group": "R3", "property": "refractive index and optical absorption", "method": {"name": "r²SCAN by independent particles, moved to HSE06's gap, without excitons, local fields, phonons or spin–orbit coupling", "program": "dft", "known_error": "In our tests on 54 crystals with direct gaps over 1.2 eV, it missed the refractive index measured below the gap by 3% on average, while Abbe numbers were about a quarter too high, and absorption near the edge was often only half the measured."}, "notes": ["If p, d or f levels of Sb form a band edge, spin–orbit coupling mixes them, which can shrink the spread between polarisations.", "The onsets rest on HSE06's gap, which is too narrow in such halides, and leave out excitons, which lower a real edge and so take back part of that error. In our tests on five, that gap lay from 1.5 eV under the measured edge of absorption to 0.3 above it.", "Coordinates of k are in the reciprocal axes of the conventional cell.", "The remaining notes are on the crystal's structure and ground state.", "The gap of a halide in r²SCAN is typically 25 to 35% too narrow, by our tests."], "structure": {"cell": {"a": 6.779, "c": 15.4}, "sites": [["Cs", "3a", 0, 0, 0], ["K", "3a", 0, 0, 0.2393], ["K", "3a", 0, 0, 0.747], ["Sb", "3a", 0, 0, 0.5119], ["F", "9b", 0.0104, 0.3533, 0.8095], ["F", "9b", 0.1127, 0.6722, 0.2673]], "relaxed_in": "r²SCAN", "starting_structure": "a calculated one from the Alexandria database"}, "values": {"refractive_index_at_long_wavelengths": 1.52, "electronic_permittivity": 2.32, "refractive_index_at_589_nm": 1.54, "refractive_index_at_589_nm_by_polarisation": {"across c": 1.55, "along c": 1.52}, "birefringence_at_long_wavelengths": 0.03, "birefringence_at_589_nm": 0.033, "abbe_number": 43, "onset_of_direct_absorption_at_1_per_μm_eV": 5.81, "onset_above_band_gap_eV": 0.01, "onset_of_direct_absorption_at_10_per_μm_eV": 6.01, "direct_absorption_at_589_nm_per_μm": 0, "efficiency_of_an_ideal_solar_cell_0.5_μm_thick_by_direct_absorption_percent": 0.0}, "ground_state": {"method": "r²SCAN", "program": "dft", "energy_above_hull_meV_per_atom": 52, "magnetic_order": "none"}, "notes_on_the_results": {"notes": ["Every transition is moved up by 0.85 eV, which makes the least direct gap 5.80 eV, as in HSE06. That is also its band gap.", "The transition across r²SCAN's least direct gap, at the zone-boundary point k = (0, 0, 1.5), is allowed: its Kane energy 2|p|²/m is 1.22 eV, as a mean over polarisations (0.00 across c and 3.6 along c).", "Some polarisation reaches 1 per μm at 5.80 eV, and at 5.97 eV all of them do, a spread of 0.17 eV. By axis, it is first reached at 5.97 eV across c and 5.80 eV along c.", "Up to 13 eV, the mean ε₂, smoothed by 0.1 eV, has 5 peaks, of which the lowest in energy and the most prominent are 2.3 at 6.2 eV, 2.6 at 6.9 eV, 1.9 at 9.6 eV and 1.8 at 11.5 eV."]}, "run_times": {"this_property": ["HSE06 single point with band energies (10 atoms, 3×3×3 k-mesh, bands at 4 k-points): 17 s on 16 vCPUs (Intel Xeon).", "r²SCAN single point with independent-particle optics (10 atoms, 80 k-points, 82 bands, k·p interpolation between the k-points): 38 s on 4 vCPUs (Intel Xeon).", "r²SCAN single point with independent-particle optics (10 atoms, 80 k-points, 1 k-point for the optics, 24 empty bands): 18 s on 4 vCPUs (Intel Xeon).", "Together these used 8.3 vCPU-minutes."]}}